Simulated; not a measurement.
{"formula": "ZnGa2S4", "space_group": "P-42m", "property": "point defect", "of": {"defect": "S on Ga's site"}, "method": {"name": "HSE06 supercell at one k-point, with the atoms held where r²SCAN left them after a search in PBEsol, and corrected for its size", "program": "VASP 6.6.1, with our DFT code for the band gap and the permittivities, and pydefect 0.10.1 for the correction"}, "notes": ["Charges from +3 to −3 were calculated, in a supercell of 56 atoms whose images lie 10.8 Å apart. There, at one mean-value k-point, away from Γ, VASP relaxed 28 defect structures with PBEsol, and then, with r²SCAN, the best at each charge that the defect held. A relaxation stops, often at its first step in the second functional, once it is predicted to gain under 4 meV more in the first or 8 meV in the second, and that gain is counted. One that runs out of steps may have up to 50 meV left. The size correction (after Kumagai and Oba) uses a static permittivity of 8.5 to 9.1 by axis.", "Only the nearest neighbours are listed, so longer bonds may be left out.", "The remaining notes are on the crystal's structure and ground state.", "A real form can lie above another if it is made at high pressure or temperature. DFT can also misrank two forms, as r²SCAN puts rutile above anatase, and hcp Co above bcc.", "The gap in r²SCAN is typically 20 to 30% too narrow, by our tests."], "caution": "Some of these results are doubtful; see the notes after them.", "values": {"host_band_gap_eV": 3.17, "stable_charges": null, "transition_levels": [{"charges": "+3/+2", "above_valence_band_eV": 0.45, "below_conduction_band_eV": 2.73}, {"charges": "+2/0", "above_valence_band_eV": null, "below_conduction_band_eV": null}, {"charges": "0/-1", "above_valence_band_eV": 1.41, "below_conduction_band_eV": 1.76}, {"charges": "-1/-3", "above_valence_band_eV": 2.63, "below_conduction_band_eV": 0.54}]}, "structure": {"cell": {"a": 5.191, "c": 5.387}, "sites": [["Zn", "1a", 0, 0, 0], ["Ga", "2f", 0.5, 0, 0.5], ["S", "4n", 0.2621, 0.2621, 0.2453]], "relaxed_in": "r²SCAN", "starting_structure": "a calculated one from the Materials Project"}, "ground_state": {"method": "r²SCAN", "program": "our DFT code", "energy_above_hull_meV_per_atom": 9, "magnetic_order": "none"}, "notes_on_the_results": {"notes": ["VASP then ran HSE06 on seven of the defect's structures and on the perfect cell, with the atoms held. Those are the states that were stable in r²SCAN or might become so, and the hybrid hasn't tested any other charge. The valence-band top is the perfect cell's highest level, moved by r²SCAN's step from its k-point to the true top, and the gap of 3.2 eV is HSE06's by our DFT code.", "At a charge of +1 it was run only without spin, between two states that have spin. So a lower state there may have been missed, and the level that skips it isn't settled.", "As the Fermi level rises through the gap, the defect's charge seems to go from +3 to +2, then 0, then −1, then −3. (+3/+2) lies 0.45 eV above the valence-band top and 2.73 eV below the conduction-band bottom. (+2/0) isn't settled, and came out 0.95 eV above the valence-band top and 2.22 eV below the conduction-band bottom. It takes more than one electron at once, but there the charge +1 lies 0.03 eV higher, so near that a negative U isn't shown. (0/−1) lies 1.41 eV above the valence-band top and 1.76 eV below the conduction-band bottom. (−1/−3) lies 2.63 eV above the valence-band top and 0.54 eV below the conduction-band bottom. It takes more than one electron at once (negative U), and there the charge −2 lies 0.23 eV higher.", "Counting from the valence-band top, the study from r²SCAN's energies, in the same gap, has (+3/+2) at 0.29 eV; (+2/+1) at 0.59 eV; (+1/0) at 0.93 eV; (0/−1) at 1.52 eV; (−1/−3) at 2.57 eV.", "At a charge of +3, it has 3 S at 2.05 to 2.11 Å, where Ga had 4 S at 2.29 Å (of which 1 S is now 3.22 Å away), and lies 1.1 Å off the site, and one S atom has moved 1.5 Å towards the defect's site, and two S have formed a bond of 2.02 Å. At a charge of +2, with one unpaired electron and 90% of the atoms' spin on three S, it has 3 S at 2.04 to 2.32 Å, where Ga had 4 S at 2.29 Å (of which 1 S is now 3.17 Å away), and lies 1.0 Å off the site, and one S atom has moved 1.6 Å towards the defect's site, and two S have formed a bond of 2.05 Å. At a charge of 0, with one unpaired electron and 83% of the atoms' spin on two S, it has 2 S at 2.13 to 2.25 Å, where Ga had 4 S at 2.29 Å (of which 2 S are now 2.60 to 2.91 Å away), and lies 0.5 Å off the site. At a charge of −1, it has 3 S at 2.13 to 2.55 Å, where Ga had 4 S at 2.29 Å (of which 1 S is now 3.31 Å away), and lies 0.8 Å off the site. At a charge of −3, it has 2 S at 2.31 Å and 1 Ga at 2.33 Å, where Ga had 4 S at 2.29 Å (of which 2 S are now 3.43 to 3.54 Å away), and lies 1.3 Å off the site, and one Ga atom has moved 1.4 Å towards the defect's site.", "In r²SCAN another spin lay about as low at a charge of +1. The hybrid wasn't run with that spin, so such a charge may be more stable than it seems here.", "HSE06 often makes so wide a gap too narrow, by a few tenths of an eV or, in the widest, by over 2 eV, so levels may lie further from one edge or both than is given, and one just inside the true gap may be missed.", "The remaining notes are on the crystal's structure and ground state.", "The crystal lies 9 meV per atom above another structure of this formula, one from the Materials Project in space group I-4."], "on_the_method": {"known_error": "This sort of defect wasn't checked systematically, but donors' levels deeper than 0.1 eV were 0.3 eV from measured ones on average, and anion vacancies' 0.5 eV."}}, "run_times": {"this_property": ["Our DFT code, r²SCAN single point (7 atoms, 54 k-points): 8 s on 4 vCPUs (Intel Xeon).", "Our DFT code, HSE06 single point with band energies, 2 runs (7 atoms, 54 k-points): 19 s (bands at 1 k-point) and 43 s (bands at 4 k-points) on 16 vCPUs (Intel Xeon).", "Our DFT code, r²SCAN single point with band energies (7 atoms, 128 k-points, bands at 4 k-points): 9 s on 4 vCPUs (Intel Xeon).", "Our DFT code, r²SCAN DFPT Γ-point phonons, permittivity and Born charges with their ground state (7 atoms, 96 k-points, further k-points of its own for the field's response): 44 s on 4 vCPUs (AMD EPYC 9R45).", "pydefect, finite-size charge corrections, 38 runs: 2 to 3 s each on 4 vCPUs, summing to 87 s.", "Its runs, timed or not, include those on the perfect crystal, and the semilocal search for the defect's structures."]}}